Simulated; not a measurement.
{"formula": "Ra(H2S)(SH)2", "space_group": "Pmc2_1", "property": "refractive index and optical absorption", "method": {"name": "r²SCAN+rVV10 by independent particles, moved to HSE06's gap, without excitons, local fields, phonons or spin–orbit coupling", "program": "dft", "known_error": "In our tests on 54 crystals with direct gaps over 1.2 eV, it missed the refractive index measured below the gap by 3% on average, while Abbe numbers were about a quarter too high, and absorption near the edge was often only half the measured."}, "notes": ["Local fields would lower the index and the absorption most for light polarised perpendicular to its layers. In our tests on four layered semiconductors, that index less the one within the layers was 0.2 to 0.6 too high, so a large birefringence may be half the real one, and a small one many times too small or of the wrong sign.", "The remaining notes are on the crystal's structure and ground state.", "Nearly all the compounds of Ra from which the hull is built are copies of like elements' compounds, so a missing competing phase is likelier than usual.", "The gap in r²SCAN+rVV10 is typically 20 to 30% too narrow, by our tests."], "caution": "Some of these results are doubtful; see the notes after them.", "structure": {"cell": {"a": 4.685, "b": 8.232, "c": 8.234}, "sites": [["Ra", "2a", 0, 0.1479, 0], ["H", "2b", 0.5, 0.182, 0.3544], ["H", "2b", 0.5, 0.4709, 0.8356], ["H", "4c", 0.2118, 0.3669, 0.5645], ["S", "2a", 0, 0.2568, 0.6032], ["S", "2b", 0.5, 0.04, 0.273], ["S", "2b", 0.5, 0.4295, 0.9938]], "relaxed_in": "r²SCAN+rVV10", "starting_structure": "a guess, made by putting other elements into another crystal's structure, with its cell estimated from like compounds, by learned potentials and a fit to DFT's volumes"}, "values": {"refractive_index_at_long_wavelengths": 1.87, "electronic_permittivity": 3.51, "refractive_index_at_589_nm": 1.92, "refractive_index_at_589_nm_by_polarisation": {"along a": 1.95, "along b": 1.95, "along c": 1.85}, "birefringence_at_long_wavelengths": 0.092, "birefringence_at_589_nm": 0.105, "abbe_number": 27, "onset_of_direct_absorption_at_1_per_μm_eV": 4.89, "onset_above_band_gap_eV": 0.08, "onset_of_direct_absorption_at_10_per_μm_eV": 5.49, "direct_absorption_at_589_nm_per_μm": 0, "efficiency_of_an_ideal_solar_cell_0.5_μm_thick_by_direct_absorption_percent": 0.0}, "ground_state": {"method": "r²SCAN+rVV10", "program": "dft", "energy_above_hull_meV_per_atom": 0, "magnetic_order": "none"}, "notes_on_the_results": {"notes": ["Every transition is moved up by 0.73 eV, which makes the least direct gap 4.81 eV, as in HSE06. That is also its band gap.", "The transition across r²SCAN+rVV10's least direct gap, at Γ, is allowed: its Kane energy 2|p|²/m is 1.93 eV, as a mean over polarisations (5.8 along a, 0.00 along b and 0.00 along c).", "Some polarisation reaches 1 per μm at 4.83 eV, and at 5.20 eV all of them do, a spread of 0.37 eV. By axis, it is first reached at 4.83 eV along a, 5.14 eV along b and 5.20 eV along c.", "Up to 12 eV, the mean ε₂, smoothed by 0.1 eV, has peaks of 4.5 at 5.8 eV, 4.8 at 6.4 eV, 4.8 at 7.7 eV and 4.5 at 9.1 eV.", "Spin–orbit coupling, which is left out, narrows the least direct gap by 0.07 eV, and may move the onsets by as much.", "The onsets share the error of HSE06's gap. In our tests on crystals other than halides to which it gave 4 to 6 eV, HSE06 missed 14 measured band gaps by 0.4 eV on average, nearly always too narrow, and 28 edges of absorption by as much, either way.", "The remaining notes are on the crystal's structure and ground state.", "Started from a learned potential's guess instead, DFT relaxes the crystal into another form, with space group Pmc2_1 and 19.07 Å³ per atom, which is 4 meV per atom lower."]}, "run_times": {"this_property": ["HSE06 single point (16 atoms, 16 k-points): 8 s on 16 vCPUs (AMD EPYC).", "r²SCAN+rVV10 single point with independent-particle optics, 2 runs (16 atoms, 54 k-points): 82 s (1 k-point for the optics, 43 empty bands) and 9.1 min (72 empty bands, k·p interpolation between the k-points) on 4 vCPUs (Intel Xeon).", "Together these used 44 vCPU-minutes."]}}